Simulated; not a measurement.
{"property": "core-level binding energies and their shifts (XPS)", "molecule": "SO2", "molecule_name": "sulfur dioxide", "structure_from": "One conformer of a single free molecule, which r²SCAN+rVV10 in our DFT code relaxed from the learned potential OrbMol's. Some such vapours are largely dimers, and some of these compounds may never have been made.", "definition": "A binding energy is the energy that takes one electron out of that atom's core shell, with the other electrons relaxed and the nuclei held, as in the main line of an X-ray photoelectron spectrum (XPS). It counts from the vacuum level. A shift is this line less the other, so that a positive one is a higher binding energy. Its initial-state part is the change in the depth of the shell's Kohn–Sham level without a hole, and its final-state part is the rest, which is negative where the hole is better screened. Satellites, multiplets and vibrations are left out.", "method": "Plane-wave PAW DFT in VASP 6.6.1, in r²SCAN, HSE06, RPBE and PBEsol, all on that one structure, with a cutoff of 450 eV, real-space projectors, Gaussian smearing of 0.05 eV and a cube 13 Å wide, with the Coulomb kernel cut off. The PAW files are O and S_GW. Each energy is the difference of two self-consistent total energies, with and without the hole (ΔSCF). The hole is spherical and has no spin, and the rest of the core is frozen. The runs have no spin. The electron leaves the molecule. With a hole the bands' fillings are held, with few or no empty bands, so VASP's warnings of too few bands and of their order are expected. The energy is minimised until a step gains under 3 meV, or for at most 40 steps (twice, if those still gain over 30), in PBEsol from the ground state's orbitals, and then in each other functional from the last one's. That aims at the state which grows out of the ground state, though where the hole pulls an empty level down, electrons can drift into it. Charges are Bader's, from critic2, and count the hole's own. They're only a rough guide to a shift, since a hole makes its atom's basin swell, and the border between two atoms of one element moves easily.", "scale": "The calculation gives only differences, so each functional is made to match one measured line of each element, which no shift depends on: O 1s at 539.9 eV in H2O gas (as given by Ozaki et al., 2016); S 2p3/2 at 170.2 eV in H2S gas (as given by Jolly, 1980).", "known_errors": "Our lab check was on free molecules. r²SCAN missed 90 measured shifts between two gases or two atoms of one by 0.14 eV on average, or 7% of their mean size (HSE06 by 0.16 eV, RPBE by 0.21 eV and PBEsol by 0.17 eV), and by 0.8 at most, and had the right sign in 86 of the 86 of 0.2 eV or more. That met our own marks. On the molecules by which we chose the PAW files, r²SCAN's shifts differed on average from those of all-electron PySCF, whose whole core relaxes, by 0.03 eV for O (2%; 8 molecules; 0.05 eV in the final-state part alone) and 0.29 eV for S (6%; 6 molecules; 0.05 eV in the final-state part alone). A line also depends on its structure: bonds 0.02 Å shorter moved one molecule's Hf 4f by 0.22 eV.", "second_code": "PySCF repeated the shifts on the same structures, also with a spherical hole that has no spin, but always in the line's own shell, and with the whole core relaxed. Its r²SCAN has all electrons, scalar relativity (X2C), and Dyall's triple-zeta basis, with its core functions on the hole's atom. That missed 84 of our check's measured shifts by 0.14 eV on average, or 7%, where VASP's r²SCAN missed them by 0.13. Its CCSD(T) correlates the valence of a Hartree–Fock state, in which our own script holds the hole as a fixed potential. It has no relativity, and def2-TZVP, which is uncontracted on the hole's atom. That missed 59 of our check's measured shifts by 0.07 eV on average, or 3%, where VASP's r²SCAN missed them by 0.10.", "lines": [{"line": "O 1s", "atom": "O1", "which_is": "O bonded to S", "atoms_like_it_with_itself": 2, "bond_lengths_ang": {"S": [1.44]}, "binding_energy_eV": {"r²SCAN": 539.87, "HSE06": 539.85, "RPBE": 539.74, "PBEsol": 539.94}, "shifts": [{"from": "free H2O's O bonded to 2 H", "eV": {"r²SCAN": -0.03, "HSE06": -0.05, "RPBE": -0.16, "PBEsol": 0.04}, "initial-state_part_in_r²SCAN_eV": 1.59, "final-state_part_in_r²SCAN_eV": -1.62}], "that_shift_in_PySCF": {"eV": {"r²SCAN": -0.11, "CCSD(T)": -0.09}}, "in_r²SCAN": {"bader_charge_without_and_with_the_hole_e": [-1.18, -0.65]}}, {"line": "S 2p3/2", "atom": "S2", "which_is": "S bonded to 2 O", "atoms_like_it_with_itself": 1, "bond_lengths_ang": {"O": [1.44, 1.44]}, "binding_energy_eV": {"r²SCAN": 174.75, "HSE06": 174.97, "RPBE": 174.44, "PBEsol": 174.53}, "shifts": [{"from": "free H2S's S bonded to 2 H", "eV": {"r²SCAN": 4.55, "HSE06": 4.76, "RPBE": 4.24, "PBEsol": 4.33}, "initial-state_part_in_r²SCAN_eV": 4.24, "final-state_part_in_r²SCAN_eV": 0.31}], "that_shift_in_PySCF": {"eV": {"r²SCAN": 4.31, "CCSD(T)": 4.45}}, "in_r²SCAN": {"bader_charge_without_and_with_the_hole_e": [2.36, 2.26]}}], "agreement_of_the_functionals": {"shifts_whose_sign_they_agree_on": 1, "shifts_whose_sign_they_disagree_on": 0, "other_shifts_within_0.1_eV_of_zero_in_one_or_more": 1, "their_mean_span": "0.36 eV, or 16% of the shifts' mean size"}, "structure": {"about": "In Å. The atoms with lines are numbered.", "atoms": ["O1 0.00 0.00 0.00", "S2 -1.18 -0.82 -0.06", "O -2.47 -0.19 -0.01"]}, "run_times": ["a molecule's ground state and core hole in PySCF, in r²SCAN, 2 runs (3 atoms): 30 to 33 s each on 16 vCPUs (AMD EPYC, Intel Xeon).", "a molecule's ground state and core hole in PySCF, in CCSD(T), 2 runs (3 atoms): 16 to 48 s each on 16 vCPUs (AMD EPYC, Intel Xeon)."]}